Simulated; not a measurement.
{"formula": "DyRu2Ge2", "space_group": "I4/mmm", "property": "phonon spectrum", "method": {"name": "harmonic phonons by finite displacements in r²SCAN", "program": "Our DFT code for the forces and phonopy 4.13 for the interpolation, with our own scripts for the force constants and sums", "known_error": "In our tests on crystals that r²SCAN makes metals without moments, the entropy at 298 K was typically 2% from the measured one and at worst 13% too low (13 crystals), the highest optical frequency at Γ, without any longitudinal shift, typically 4% and at worst 14% (14), and the zone's boundary wasn't tested."}, "notes": ["The force constants are from frozen waves at 10 distinct wavevectors, on a superlattice that is at least 11 Å across.", "The electrons are smeared by 0.15 eV, which weakens any anomaly that comes from the Fermi surface.", "The sums over the modes are given whether or not the crystal survives to each temperature, and leave out anharmonicity, thermal expansion and the electrons' part.", "The sums also lack the part of the 4f electrons that are held in the core.", "The k-points can move a metal's low modes far: in our tests a denser mesh raised one by half in one metal, and made a large imaginary one real in another.", "An instability that the Fermi surface causes between the calculated wavevectors could be missed, as could a weak one to a uniform strain.", "The Debye temperature is that of a Debye spectrum with the same mean frequency, and can lie far from the usual one, which rests on the sound waves.", "The dispersion's lines are in the reciprocal axes of the conventional cell, and run from Γ up to the wave that doubles the primitive cell. A point with * is interpolated, which is least sure for the lowest branches, and can make a real mode imaginary.", "Wavevectors q are in the reciprocal axes of the conventional cell.", "Our tests of these vibrations against measurement had no crystal with a partly filled 4f shell in the core.", "The remaining notes are on the crystal's structure and ground state.", "Dy is calculated as trivalent, with its 4f electrons held in the core, so their moment and levels are left out. Its PAW file is pslibrary's, regenerated with an added f projector that was set by agreement with VASP."], "values": {"has_imaginary_modes": false, "highest_frequency_cm-1": 297, "optical_frequencies_at_gamma_cm-1": [82, 97, 97, 142, 142, 168, 248, 254, 276, 276, 295, 295], "frequencies_at_zone_boundary_cm-1": {"q = (1/2, 1/2, 0)": [69, 77, 84, 95, 111, 114, 168, 187, 189, 239, 240, 251, 257, 276, 285], "q = (0, 0, 1)": [70, 70, 80, 80, 85, 133, 133, 139, 156, 198, 272, 274, 274, 297, 297], "q = (1/2, 0, 1/2)": [71, 71, 78, 85, 110, 125, 135, 170, 197, 245, 247, 261, 276, 281, 284]}, "dispersion_cm-1": {"(ζ, 0, 0)": {"ζ = 0": [0, 0, 0, 82, 97, 97, 142, 142, 168, 248, 254, 276, 276, 295, 295], "ζ = 1/4*": [47, 52, 76, 78, 99, 103, 138, 161, 172, 245, 252, 273, 277, 286, 291], "ζ = 1/2": [72, 78, 84, 92, 113, 114, 122, 173, 198, 245, 251, 261, 276, 282, 284], "ζ = 3/4*": [75, 79, 81, 92, 106, 123, 128, 157, 169, 210, 267, 271, 276, 290, 293], "ζ = 1": [70, 70, 80, 80, 85, 133, 133, 139, 156, 198, 272, 274, 274, 297, 297]}, "(ζ, ζ, 0)": {"ζ = 0": [0, 0, 0, 82, 97, 97, 142, 142, 168, 248, 254, 276, 276, 295, 295], "ζ = 1/8*": [33, 34, 64, 79, 95, 103, 142, 152, 167, 246, 253, 274, 276, 290, 294], "ζ = 1/4": [61, 62, 74, 87, 92, 132, 138, 170, 171, 244, 251, 269, 273, 279, 288], "ζ = 3/8*": [67, 74, 86, 92, 94, 128, 159, 180, 186, 244, 247, 250, 262, 281, 283], "ζ = 1/2": [69, 77, 84, 95, 111, 114, 168, 187, 189, 239, 240, 251, 257, 276, 285]}, "(0, 0, ζ)": {"ζ = 0": [0, 0, 0, 82, 97, 97, 142, 142, 168, 248, 254, 276, 276, 295, 295], "ζ = 1/4*": [21, 21, 39, 84, 95, 95, 140, 140, 167, 240, 259, 275, 275, 296, 296], "ζ = 1/2": [41, 41, 69, 92, 92, 96, 137, 137, 163, 225, 266, 274, 274, 296, 296], "ζ = 3/4*": [59, 59, 81, 86, 86, 123, 134, 134, 158, 208, 270, 274, 274, 297, 297], "ζ = 1": [70, 70, 80, 80, 85, 133, 133, 139, 156, 198, 272, 274, 274, 297, 297]}}, "density_of_states": {"bin_width_cm-1": 20, "percent_of_modes": [0, 1, 2, 12, 15, 7, 7, 5, 8, 4, 1, 3, 10, 16, 10]}, "mean_frequency_cm-1": 174, "mean_frequency_by_element_cm-1": {"Dy": 79, "Ru": 186, "Ge": 210}, "debye_temperature_of_the_mean_frequency_K": 334, "widest_gap_cm-1": 0, "zero_point_energy_meV_per_atom": 32.4, "vibrational_free_energy_meV_per_atom": {"50 K": 32, "100 K": 28, "200 K": 9, "298 K": -21, "600 K": -155, "1000 K": -391}, "vibrational_entropy_J_per_K_mol_atoms": {"50 K": 3.7, "100 K": 11.5, "200 K": 24.5, "298 K": 33.5, "600 K": 50.3, "1000 K": 62.9}, "isochoric_heat_capacity_J_per_K_mol_atoms": {"50 K": 7.4, "100 K": 15.3, "200 K": 21.5, "298 K": 23.3, "600 K": 24.5, "1000 K": 24.8}, "isochoric_specific_heat_at_298_K_J_per_g_K": 0.228, "mean_on_site_force_constant_N_per_m": {"Dy": 62, "Ru": 239, "Ge": 212}, "rms_displacement_along_one_axis_at_298_K_Å": {"Dy": 0.091, "Ru": 0.067, "Ge": 0.07}, "rms_displacement_along_one_axis_at_0_K_Å": {"Dy": 0.037, "Ru": 0.033, "Ge": 0.037}, "rms_displacement_by_axis_at_298_K_Å": {"Dy": {"c": 0.099, "perpendicular to c": 0.086}, "Ru": {"c": 0.077, "perpendicular to c": 0.061}, "Ge": {"c": 0.073, "perpendicular to c": 0.069}}}, "structure": {"cell": {"a": 4.236, "c": 9.78}, "sites": [["Dy", "2a", 0, 0, 0], ["Ru", "4d", 0, 0.5, 0.25], ["Ge", "4e", 0, 0, 0.3692]], "relaxed_in": "r²SCAN", "starting_structure": "a calculated one from the Materials Project"}, "ground_state": {"method": "r²SCAN", "program": "our DFT code", "energy_above_hull_meV_per_atom": 0, "magnetic_order_without_4f_moments": "none"}, "notes_on_the_results": {"notes": ["The zone's boundary is listed only where a wave doubles the cell. The softest mode there has 93% of its kinetic energy on Dy, and moves the atoms mostly along c. Dy moves furthest.", "The spectrum has no gap wider than 6 cm⁻¹."]}, "run_times": {"this_property": ["Our DFT code, r²SCAN single point (5 atoms, 1,152 k-points): 28 s on 4 vCPUs (Intel Xeon).", "Our DFT code, r²SCAN single point, 35 runs: from 11 s (5 atoms, 1,152 k-points) to 3.5 min (20 atoms, 288 k-points) on 16 vCPUs, summing to 43 min.", "phonopy, phonon spectrum and thermal properties from given force constants (5 atoms): 1 s on 4 vCPUs (Intel Xeon).", "phonopy, phonon density of states from given force constants (5 atoms): 2 s on 4 vCPUs (Intel Xeon).", "phonopy, phonon dispersion from given force constants (5 atoms): 1 s on 4 vCPUs (Intel Xeon).", "Together these used 12 vCPU-hours."]}}